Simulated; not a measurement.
{"formula": "Mg6Pt5Zn", "space_group": "P2/m", "property": "relaxed structure and formation energy", "method": {"name": "r²SCAN", "program": "our DFT code", "known_error": "On alloys and other crystals with few anions or none in our tests, it missed measured formation enthalpies by 0.05 eV per atom and volumes by 1.5% on average. Its competing phases and elements may have used any of our builds. Put on one zero, their energies agreed within 0.13 meV per atom in nine of ten, but about one magnetic run in fifty ended in another state."}, "notes": ["A learned potential took the relaxation's first steps, and DFT finished it. No distortion of lower symmetry was looked for, except any that an order of spins or orbitals brings, so the crystal may be unstable against one.", "The values with spin–orbit coupling rest on a further run, with no atom moved. All the others leave it out. In our tests on six compounds, our DFT code and VASP differed by 0.01 eV per atom on average in the coupling's effect on the formation energy.", "The hull is built from a list of measured and predicted phases of these elements, in the same method. Most of those were relaxed by a learned potential and then loosely by DFT, which in a few left the potential's cell as it was.", "In our tests the cohesive energies of 22 transition metals missed by 0.4 eV per atom on average, and a compound carries its elements' errors in proportion.", "The states at the Fermi level are averaged over about 0.1 eV.", "A label such as Mg1 counts that element's sites, in the structure's order.", "The formation energy is relative to hcp Mg, fcc Pt and hcp Zn.", "Our list of phases has no other structure of this formula, so none was compared."], "values": {"formation_energy_eV_per_atom": -0.791, "energy_above_hull_meV_per_atom": 25, "cohesive_energy_eV_per_atom": 4.14, "band_gap_eV": 0.0, "states_at_fermi_level_per_eV_per_atom": 0.27, "unenhanced_sommerfeld_coefficient_mJ_per_K2_per_mol_of_atoms": 0.64, "density_g_per_cm3": 10.44, "volume_Å3_per_atom": 15.73, "magnetic_order": "none", "formation_energy_with_spin_orbit_eV_per_atom": -0.759, "band_gap_with_spin_orbit_eV": 0.0, "states_at_fermi_level_with_spin_orbit_per_eV_per_atom": 0.27, "dimensions_of_bonding": 3, "is_polar": false, "nearest_neighbours_Å": {"Mg–Pt": 2.7, "Mg–Zn": 2.78}, "neighbours": {"Mg1": "6 Pt (2 at 2.70, 2 at 2.71 and 2 at 2.73 Å), 2 Zn at 2.78 Å and 4 Mg (1 at 2.87, 2 at 2.98 and 1 at 3.05 Å) [cuboctahedron]", "Mg2": "7 Pt at 2.70 to 2.85 Å, 1 Zn at 2.86 Å and 4 Mg (1 at 2.93, 2 at 2.98 and 1 at 2.99 Å)", "Pt1": "8 Mg (4 at 2.73 and 4 at 2.85 Å), 2 Pt at 2.87 Å and 2 Zn at 2.96 Å [cuboctahedron]", "Pt2": "8 Mg at 2.70 to 2.77 Å and 4 Pt (1 at 2.87, 2 at 2.96 and 1 at 3.17 Å)", "Pt3": "8 Mg at 2.70 to 2.78 Å, 1 Zn at 2.80 Å and 2 Pt at 2.96 Å", "Zn": "8 Mg (4 at 2.78 and 4 at 2.86 Å) and 4 Pt (2 at 2.80 and 2 at 2.96 Å) [cuboctahedron]"}, "lowest_mixture_of_other_formulas": [{"formula": "Mg3Pt2", "space_group": "C2/c", "share_of_atoms": 0.417, "formation_energy_eV_per_atom": -0.82, "structure_is_from": "our own calculations"}, {"formula": "Mg2Pt2Zn", "space_group": "Immm", "share_of_atoms": 0.417, "formation_energy_eV_per_atom": -0.775, "structure_is_from": "Alexandria"}, {"formula": "MgPt", "space_group": "P4/mmm", "share_of_atoms": 0.167, "formation_energy_eV_per_atom": -0.912, "structure_is_by_analogy": true}], "energy_above_that_mixture_meV_per_atom": 25}, "structure": {"cell": {"a": 4.639, "b": 5.923, "c": 6.947, "beta": 98.6}, "sites": [["Mg", "2i", 0, 0.2426, 0], ["Mg", "4o", 0.3071, 0.2476, 0.6533], ["Pt", "1d", 0.5, 0, 0], ["Pt", "2m", 0.1837, 0, 0.3252], ["Pt", "2n", 0.1878, 0.5, 0.3147], ["Zn", "1e", 0.5, 0.5, 0]], "relaxed_in": "r²SCAN", "before_relaxation": {"source": "a calculated one from the Alexandria database", "space_group": "P2/m", "cell": {"a": 4.663, "b": 5.992, "c": 7.04, "beta": 99.99}, "sites": [["Mg", "2i", 0, 0.243, 0], ["Mg", "4o", 0.3066, 0.2481, 0.6542], ["Pt", "1d", 0.5, 0, 0], ["Pt", "2m", 0.1851, 0, 0.3255], ["Pt", "2n", 0.1883, 0.5, 0.3153], ["Zn", "1e", 0.5, 0.5, 0]]}}, "notes_on_the_results": {"notes": ["The relaxed crystal is itself among the listed phases, one from Alexandria.", "No lower state came from starting with parallel spins."]}, "run_times": {"relaxation_and_ground_state": ["The learned potential PET-MAD, first guess at the structure, which DFT may not use (12 atoms): 9 s on 4 vCPUs (Intel Xeon).", "Our DFT code, r²SCAN single point, 5 runs (12 atoms): from 13 s (54 k-points, spin-polarised) to 39 s (490 k-points) on 4 vCPUs, summing to 1.8 min.", "Our DFT code, r²SCAN relaxation, 2 runs (12 atoms): 44 s (490 k-points, 5 steps) and 52 s (224 k-points, 6 steps) on 4 vCPUs.", "Our DFT code, r²SCAN single point with band energies (12 atoms, 270 k-points, bands at 343 k-points): 59 s on 4 vCPUs (Intel Xeon Platinum 8488C).", "Our DFT code, r²SCAN single point with density of states (12 atoms, 112 k-points, 896-point k-mesh for the density of states): 29 s on 4 vCPUs (Intel Xeon 6975P-C).", "Our DFT code, r²SCAN+SOC single point with density of states (12 atoms, 112 k-points, 896-point k-mesh for the density of states): 88 s on 16 vCPUs (Intel Xeon).", "Together these used 43 vCPU-minutes."]}}